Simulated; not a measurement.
{"formula": "Ca4LaO(BO3)3", "space_group": "Cm", "property": "point defect", "of": {"defect": "Ca on La's site"}, "method": {"name": "DD-RSH-CAM supercell at one k-point, with the atoms held where r²SCAN left them after a search in PBEsol, and corrected for its size", "program": "VASP 6.6.1, with our DFT code for the band gap and the permittivities, and pydefect 0.10.1 for the correction"}, "notes": ["Charges from +1 to −1 were calculated, in a supercell of 72 atoms whose images lie 9.8 Å apart. There, at one mean-value k-point, away from Γ, VASP relaxed ten defect structures with PBEsol, and then, with r²SCAN, the best at each charge that the defect held. A relaxation stops, often at its first step in the second functional, once it is predicted to gain under 4 meV more in the first or 8 meV in the second, and that gain is counted. One that runs out of steps may have up to 50 meV left. The size correction (after Kumagai and Oba) uses a static permittivity of 8.8 to 14.7 by axis.", "VASP then ran DD-RSH-CAM on four of the defect's structures and on the perfect cell, with the atoms held. Those are the states that were stable in r²SCAN or might become so, and the hybrid hasn't tested any other charge. The valence-band top is the perfect cell's highest level, moved by r²SCAN's step from its k-point to the true top, and the gap of 8.1 eV is DD-RSH-CAM's by our DFT code. DD-RSH-CAM's share of exact exchange falls from 100% at short range to 33% at long range, which is the inverse of the crystal's electronic permittivity, and is half way between at 0.3 Å.", "This Ca has no valence electron left to give once the defect's charge is −1, so at +1 the further holes are on the host's atoms. Only the nearest neighbours are listed, so longer bonds may be left out.", "The remaining notes are on the crystal's structure and ground state.", "The gap in r²SCAN is typically 20 to 30% too narrow, by our tests."], "caution": "Some of these results are doubtful; see the notes after them.", "values": {"host_band_gap_eV": 8.05, "stable_charges": [1, 0, -1], "further_charges_may_be_stable": true, "transition_levels": [{"charges": "+1/0", "above_valence_band_eV": 1.14, "below_conduction_band_eV": 6.91}, {"charges": "0/-1", "above_valence_band_eV": 1.99, "below_conduction_band_eV": 6.06}]}, "structure": {"cell": {"a": 8.147, "b": 16.047, "c": 3.628, "beta": 101.4}, "sites": [["Ca", "4b", 0, 0.1144, 0], ["Ca", "4b", 0.1287, 0.3186, 0.3381], ["La", "2a", 0.3532, 0, 0.6652], ["B", "2a", 0.7412, 0, 0.3764], ["B", "4b", 0.3128, 0.1958, 0.7578], ["O", "2a", 0.1734, 0, 0.0818], ["O", "2a", 0.5683, 0, 0.279], ["O", "4b", 0.1601, 0.1687, 0.5588], ["O", "4b", 0.322, 0.2707, 0.9453], ["O", "4b", 0.326, 0.4252, 0.4247], ["O", "4b", 0.4554, 0.1485, 0.7631]], "relaxed_in": "r²SCAN", "starting_structure": "a measured one from the Crystallography Open Database"}, "ground_state": {"method": "r²SCAN", "program": "our DFT code", "energy_above_hull_meV_per_atom": 1, "magnetic_order": "none"}, "notes_on_the_results": {"notes": ["As the Fermi level rises through the gap, the defect's charge goes from +1 to 0, then −1. (+1/0) lies 1.14 eV above the valence-band top and 6.91 eV below the conduction-band bottom. (0/−1) lies 1.99 eV above the valence-band top and 6.06 eV below the conduction-band bottom.", "Counting from the valence-band top, the study from r²SCAN's energies, in HSE06's gap of 6.1 eV, has (0/−1) at 1.35 eV. That puts (0/−1) 4.71 eV below HSE06's conduction-band bottom. That study's energy at a charge of 0 isn't plain r²SCAN's, whose self-interaction tends to spread a carrier. The trapped hole's energy is taken from its orbital, as calculated in the same structure without that carrier.", "At a charge of −1, it has 6 O at 2.31 to 2.45 Å, where La had 6 O at 2.30 to 2.55 Å. At a charge of 0, with one unpaired electron and 76% of the atoms' spin on one O, it has 6 O at 2.26 to 2.46 Å, where La had 6 O at 2.30 to 2.55 Å. At a charge of +1, it has 6 O at 2.24 to 2.49 Å, where La had 6 O at 2.30 to 2.55 Å, and one O atom has moved 2.5 Å off its site, and two O have formed a bond of 1.48 Å.", "At a charge of 0, DD-RSH-CAM leaves a force of 1.8 eV/Å, net of any in the perfect cell, on an atom, so that state might gain up to some tenths of an eV by relaxing. With self-interaction taken out, the study in r²SCAN traps a hole 1.35 eV from the valence-band top, at a charge of 0. Methods can differ by half an eV or more on such a carrier, even on one structure.", "Much of the conduction-band bottom lies on La, whose 4f levels r²SCAN misplaces, so the defect's levels are less sure than usual.", "No starting structure put a second hole into the first one's distortion, so a state with two may lie lower than any here, which would deepen its level or add one.", "In the study in r²SCAN, the last hole at a charge of +1 is bound hardly more deeply, if at all, than one that traps itself in the perfect crystal, which gains 0.88 eV with its self-interaction avoided. So it may belong or pass to the host, and that charge may not be stable. In our tests on nine oxides of Zn, Cd or main-group metals, DD-RSH-CAM's gap was always wider than the measured one, by 0.7 eV on average. So this gap may be too wide, and levels may lie nearer one edge or both than is given."], "on_the_method": {"known_error": "This sort of defect wasn't checked systematically, but donors' levels deeper than 0.1 eV were 0.4 eV from measured ones on average, and anion vacancies' 0.2 eV."}}, "run_times": {"this_property": ["Our DFT code, r²SCAN DFPT permittivity and Born charges with their ground state (18 atoms, 48 k-points, further k-points of its own for the field's response): 12 s on 16 vCPUs (AMD EPYC).", "Our DFT code, RPA@r²SCAN dielectric matrix at one q-point with its ground state (18 atoms, 3 k-points, 970 empty bands, 150 eV screening cutoff): 27 s on 16 vCPUs (AMD EPYC).", "Our DFT code, DD-RSH-CAM single point (18 atoms, 24 k-points): 61 s on 16 vCPUs (AMD EPYC).", "Our DFT code, r²SCAN single point (18 atoms, 48 k-points): 15 s on 4 vCPUs (AMD EPYC).", "Our DFT code, HSE06 single point (18 atoms, 24 k-points): 41 s on 16 vCPUs (AMD EPYC).", "Our DFT code, r²SCAN single point with band energies (18 atoms, 81 k-points, bands at 4 k-points): 18 s on 4 vCPUs (AMD EPYC).", "Our DFT code, r²SCAN DFPT Γ-point phonons, permittivity and Born charges with their ground state (18 atoms, 48 k-points, further k-points of its own for the field's response): 48 s on 16 vCPUs (AMD EPYC).", "pydefect, finite-size charge corrections, 21 runs: 2 to 6 s each on 4 vCPUs, summing to 68 s.", "Its runs, timed or not, include those on the perfect crystal, and the semilocal search for the defect's structures."]}}